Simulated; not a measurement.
{"formula": "SrCa5S6", "space_group": "C2/m", "property": "orbital make-up of the electronic states", "method": {"name": "r²SCAN, with Löwdin's projections of the states", "program": "our DFT code", "known_error": "In our tests on 61 crystals, our DFT code and VASP agreed within 0.05 eV on a centre and 1 point on a share nine times in ten, but another choice of orbitals often changes a share by 10 to 60% of itself, and typically moves a centre by 0.1 eV, or by 0.3 for an early metal's d and 0.7 for a metal's p."}, "notes": ["Our DFT code projects the states on free atoms' orbitals, made orthogonal by Löwdin's method, and our own script averages over energy, so counts and shares are approximate.", "A shell's centre is the mean energy of the middle 80% of its filled states, over all its element's atoms, and its marks are the means around their 10% and 90% points. Its count includes its share of the bonds, so a formally empty shell has one too.", "Energies are from the valence-band top, and states are counted down to −17 eV. A shell may have gaps between its marks, so its centre is a mean and needn't be a level. Weight in a distant band can pull a mark far out, and the centre too.", "The shares of the highest filled and the lowest empty state are means over any states that are degenerate with them. Those within 0.3 eV can differ, since a flatter band nearby can outweigh that state.", "The rest of the states lies in shells that aren't named, such as most elements' outer s, or in no orbital, as between the atoms. Most metals' empty p shells aren't projected on, so their neighbours' counts and shares take in part of that weight.", "The empty d shells of Sr and Ca are projected on for the shares, and not for the counts.", "The d shells of Sr and Ca are wide enough to take in part of the neighbours' states, so their weight in the filled states can be too high.", "The remaining notes are on the crystal's structure and ground state.", "The gap in r²SCAN is typically 20 to 30% too narrow, by our tests."], "values": {"filled_shells": {"S 3p": {"electrons_per_atom": 5.5, "centre_eV": -1.35, "lower_mark_eV": -2.4, "upper_mark_eV": -0.6}}, "shares_within_0.3_eV_of_the_valence_band_top_percent": {"S 3p": 94, "Ca 3d": 4, "Sr 4d": 1, "the rest": 1}, "shares_within_0.3_eV_of_the_conduction_band_bottom_percent": {"Ca 3d": 74, "Sr 4d": 19, "S 3p": 2, "the rest": 5}, "shares_of_the_highest_filled_state_percent": {"S 3p": 99, "the rest": 1}, "shares_of_the_lowest_empty_state_percent": {"Ca 3d": 76, "Sr 4d": 19, "the rest": 5}}, "structure": {"cell": {"a": 7.053, "b": 12.215, "c": 7.05, "beta": 109.49}, "sites": [["Sr", "2a", 0, 0, 0], ["Ca", "2d", 0, 0.5, 0.5], ["Ca", "4g", 0, 0.3331, 0], ["Ca", "4h", 0, 0.1664, 0.5], ["S", "4i", 0.2561, 0, 0.7447], ["S", "8j", 0.2446, 0.3294, 0.746]], "relaxed_in": "r²SCAN", "starting_structure": "a calculated one from the Alexandria database"}, "ground_state": {"method": "r²SCAN", "program": "our DFT code", "energy_above_hull_meV_per_atom": 10, "magnetic_order": "none"}, "run_times": {"this_property": ["Our DFT code, r²SCAN single point with density of states, 2 runs (12 atoms, 100 k-points, 900-point k-mesh for the density of states): 28 to 33 s each on 16 vCPUs (AMD EPYC).", "Of these, the runs added for the analysis of the shells (methods run: r²SCAN) used 7.5 vCPU-minutes.", "Of these, the runs added for the analysis of the band edges (methods run: r²SCAN) used 8.8 vCPU-minutes.", "A calculation may also rest on runs that weren't added for it."]}}